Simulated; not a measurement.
{"formula": "InBrF", "space_group": "C2/m", "property": "band gap", "method": {"name": "HSE06, without phonons or spin–orbit coupling, but for the values that name the coupling", "program": "dft", "known_error": "In our tests on 31 oxides and halides of Zn, Cd, Ga, In, Ge, Sn or Sb, HSE06's gap was nearly always narrower than the measured one, by 0.55 eV on average."}, "notes": ["Coordinates of k are in the reciprocal axes of the conventional cell."], "structure": {"cell": {"a": 10.328, "b": 3.818, "c": 9.088, "beta": 121.88}, "sites": [["In", "4i", 0.156, 0, 0.0921], ["Br", "4i", 0.2173, 0, 0.6633], ["F", "4i", 0.3508, 0, 0.0715]], "relaxed_in": "r²SCAN+rVV10", "starting_structure": "a calculated one from the Alexandria database"}, "values": {"band_gap_eV": 3.25, "gap_type": "indirect", "valence_top_at": "zone-boundary point k = (1, 0, −0.5)", "conduction_bottom_at": "zone-boundary point k = (1, 0, 0)", "least_direct_gap_eV": 3.45, "least_direct_gap_at": "zone-boundary point k = (1, 0, −0.5)", "band_gap_with_spin_orbit_eV": 3.24}, "ground_state": {"method": "r²SCAN+rVV10", "program": "dft", "energy_above_hull_meV_per_atom": 9, "band_gap_eV": 2.7, "magnetic_order": "none"}, "notes_on_the_results": {"notes": ["The gap with spin–orbit coupling is HSE06's, less the 0.01 eV that the coupling takes from the gap in r²SCAN on this structure."]}, "run_times": {"this_property": ["HSE06 single point with band energies (6 atoms, 81 k-points, bands at 4 k-points): 13 s on 16 vCPUs (AMD EPYC).", "r²SCAN single point, 2 runs (6 atoms): 6 s (72 k-points) and 9 s (240 k-points) on 4 vCPUs (AMD EPYC).", "r²SCAN single point with band energies, 2 runs (6 atoms, 72 k-points): 6 s (bands at 10 k-points) and 11 s (bands at 112 k-points) on 4 vCPUs.", "r²SCAN+SOC single point with band energies (6 atoms, 72 k-points, with a search for the band edges over many further k-points): 8 s on 16 vCPUs (AMD EPYC).", "Together these used 7.7 vCPU-minutes.", "Of these, the runs added for a study of the band edges with spin–orbit coupling (methods run: r²SCAN, r²SCAN+SOC) used 4.3 vCPU-minutes.", "A calculation may also rest on runs that weren't added for it."]}}